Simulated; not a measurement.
{"formula": "La6As2PCl3", "space_group": "C2/m", "property": "relaxed structure and formation energy", "method": {"name": "r²SCAN+rVV10", "program": "dft"}, "notes": ["A learned potential took the relaxation's first steps, and DFT finished it. No distortion of lower symmetry was looked for, except any that an order of spins or orbitals brings, so the crystal may be unstable against one.", "The hull is built from a list of measured and predicted phases of these elements, in the same method. Most of those were relaxed by a learned potential and then loosely by DFT, which in a few left the potential's cell as it was.", "The states at the Fermi level are averaged over about 0.1 eV.", "A label such as La1 counts that element's sites, in the structure's order.", "Our list of phases has no other structure of this formula, so none was compared."], "structure": {"cell": {"a": 18.447, "b": 4.28, "c": 8.442, "beta": 102.06}, "sites": [["La", "4i", 0.16, 0, 0.0879], ["La", "4i", 0.1697, 0, 0.5766], ["La", "4i", 0.4985, 0, 0.7662], ["As", "4i", 0.3341, 0, 0.6667], ["P", "2a", 0, 0, 0], ["Cl", "2c", 0, 0, 0.5], ["Cl", "4i", 0.3314, 0, 0.1652]], "relaxed_in": "r²SCAN+rVV10", "before_relaxation": {"source": "a calculated one from the Alexandria database", "space_group": "C2/m", "cell": {"a": 18.573, "b": 4.296, "c": 8.521, "beta": 102.41}, "sites": [["La", "4i", 0.159, 0, 0.0884], ["La", "4i", 0.1699, 0, 0.575], ["La", "4i", 0.4981, 0, 0.7688], ["As", "4i", 0.334, 0, 0.6671], ["P", "2a", 0, 0, 0], ["Cl", "2c", 0, 0, 0.5], ["Cl", "4i", 0.3315, 0, 0.1653]]}}, "values": {"formation_energy_eV_per_atom": -1.975, "energy_above_hull_meV_per_atom": 1, "cohesive_energy_eV_per_atom": 5.22, "band_gap_eV": 0.0, "states_at_fermi_level_per_eV_per_atom": 0.55, "unenhanced_sommerfeld_coefficient_mJ_per_K2_per_mol_of_atoms": 1.3, "density_g_per_cm3": 5.71, "volume_Å3_per_atom": 27.16, "magnetic_order": "none", "dimensions_of_bonding": 3, "is_polar": false, "nearest_neighbours_Å": {"La–P": 2.89, "La–As": 2.96, "La–Cl": 3.05}, "neighbours": {"La1": "1 P at 2.89 Å, 2 As at 2.96 Å and 3 Cl (2 at 3.05 and 1 at 3.09 Å) [LaPAs₂Cl₃ octahedron, angles 87 to 94°]", "La2": "3 As (2 at 2.96 and 1 at 2.97 Å) and 3 Cl at 3.06 Å [LaAs₃Cl₃ octahedron]", "La3": "2 P at 2.91 Å, 1 As at 2.97 Å and 3 Cl (1 at 3.07 and 2 at 3.11 Å) [LaP₂AsCl₃ octahedron, angles 87 to 95°]", "As": "6 La (4 at 2.96 and 2 at 2.97 Å)", "P": "6 La (2 at 2.89 and 4 at 2.91 Å)", "Cl1": "6 La (2 at 3.06 and 4 at 3.11 Å)", "Cl2": "6 La at 3.05 to 3.09 Å"}, "shortest_distances_of_other_pairs_Å": {"La–La": 3.94}, "lowest_mixture_of_other_formulas": [{"formula": "La2AsCl", "space_group": "R-3m", "share_of_atoms": 0.667, "formation_energy_eV_per_atom": -1.96, "structure_is_from": "Alexandria"}, {"formula": "La2PCl", "space_group": "R-3m", "share_of_atoms": 0.333, "formation_energy_eV_per_atom": -2.011, "structure_is_from": "Alexandria"}], "energy_above_that_mixture_meV_per_atom": 1}, "notes_on_the_results": {"notes": ["Through its 2 As, 1 P and 3 Cl, La1 shares edges with 12 La, and corners with 6 La (La–P/As/Cl–La 177 to 180°). Through its 3 As and 3 Cl, La2 shares edges with 12 La, and corners with 6 La (La–As/Cl–La 177 to 180°). Through its 1 As, 2 P and 3 Cl, La3 shares edges with 12 La, and corners with 6 La (La–P/As/Cl–La 178 to 180°).", "The formation energy is relative to double hcp La, grey As, black P (measured enthalpies usually start from red P or else from white P, which lies higher) and Cl₂ molecules.", "No lower state came from starting with parallel or opposed spins."], "on_the_method": {"known_error": "On compounds with a large volume per atom in our tests, it missed measured formation enthalpies by 0.06 eV per atom and volumes by 1.7% on average. Its competing phases and elements may have used any of our builds. Put on one zero, their energies agreed within 0.13 meV per atom in nine of ten, but about one magnetic run in fifty ended in another state."}}, "run_times": {"relaxation_and_ground_state": ["The learned potential PET-MAD, first guess at the structure, which DFT may not use (12 atoms): 16 s on 4 vCPUs (AMD EPYC).", "r²SCAN+rVV10 single point (12 atoms, 36 k-points, spin-polarised): 34 s on 4 vCPUs (Intel Xeon).", "r²SCAN+rVV10 single point, 12 runs (12 atoms): from 5 s (120 k-points, light settings) to 42 s (120 k-points, spin-polarised, light settings) on 16 vCPUs, summing to 3.7 min.", "r²SCAN+rVV10 relaxation (12 atoms, 135 k-points, 5 steps): 19 s on 16 vCPUs (Intel Xeon).", "r²SCAN+rVV10 single point with band energies (12 atoms, 162 k-points, bands at 225 k-points): 32 s on 16 vCPUs (Intel Xeon).", "Together these used 76 vCPU-minutes."]}}